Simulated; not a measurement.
{"formula": "Y2MnPt4Ga3", "space_group": "P-4m2", "property": "orbital make-up of the electronic states", "method": {"name": "r²SCAN, with Löwdin's projections of the states", "program": "our DFT code", "known_error": "In our tests on 61 crystals, our DFT code and VASP agreed within 0.05 eV on a centre and 1 point on a share nine times in ten, but another choice of orbitals often changes a share by 10 to 60% of itself, and typically moves a centre by 0.1 eV, or by 0.3 for an early metal's d and 0.7 for a metal's p."}, "notes": ["Our DFT code projects the states on free atoms' orbitals, made orthogonal by Löwdin's method, and our own script averages over energy, so counts and shares are approximate.", "A shell's centre is the mean energy of the middle 80% of its filled states, over all its element's atoms, and its marks are the means around their 10% and 90% points. Its count includes its share of the bonds, so a formally empty shell has one too.", "Energies are from the Fermi level, and states are counted down to −12 eV, or −17 for Y 4d, Ga 4s and Ga 4p. A shell may have gaps between its marks, so its centre is a mean and needn't be a level. Weight in a distant band can pull a mark far out, and the centre too.", "Densities of states are of both spins, and are converged to about 5%, except beside narrow peaks and in dips. Those at the Fermi level are averaged over about 0.1 eV, so beside a steep edge they take in its tail.", "The rest of the states lies in shells that aren't named, such as most elements' outer s, or in no orbital, as between the atoms. Most metals' empty p shells aren't projected on, so their neighbours' counts and shares take in part of that weight.", "The d shell of Y is wide enough to take in part of the neighbours' states, so its weight in the filled states and at the Fermi level can be too high.", "These states are calculated without spin–orbit coupling, which would split Pt 5d.", "The remaining notes are on the crystal's structure and ground state.", "r²SCAN can give a metal moments that are too large, or that the real one lacks, and can choose the wrong order."], "values": {"filled_shells": {"Y 4d": {"electrons_per_atom": 1.9, "centre_eV": -2.8, "lower_mark_eV": -6.8, "upper_mark_eV": -0.2}, "Mn 3d": {"electrons_per_atom": 5.5, "centre_eV": -3.2, "lower_mark_eV": -4.9, "upper_mark_eV": -1.4}, "Pt 5d": {"electrons_per_atom": 9.0, "centre_eV": -3.85, "lower_mark_eV": -5.5, "upper_mark_eV": -2.2}, "Ga 4s": {"electrons_per_atom": 1.2, "centre_eV": -7.2, "lower_mark_eV": -9.2, "upper_mark_eV": -1.8}, "Ga 4p": {"electrons_per_atom": 2.4, "centre_eV": -3.58, "lower_mark_eV": -6.3, "upper_mark_eV": -0.6}}, "states_at_the_fermi_level_per_eV_per_atom": 0.49, "mean_states_per_eV_per_atom_in_ranges_from_the_fermi_level": {"−1.5 to 0 eV": 0.41, "−0.3 to 0 eV": 0.53, "0 to 0.3 eV": 0.4, "0 to 1.5 eV": 0.56}, "shares_at_the_fermi_level_percent": {"Y 4d": 31, "Ga 4p": 24, "Pt 5d": 15, "Mn 3d": 12, "Ga 4s": 3, "the rest": 15}, "states_at_the_fermi_level_per_eV_per_atom_of_its_element": {"Y 4d": 0.78, "Mn 3d": 0.57, "Pt 5d": 0.19, "Ga 4s": 0.046, "Ga 4p": 0.39}}, "structure": {"cell": {"a": 4.073, "c": 11.032}, "sites": [["Y", "2g", 0, 0.5, 0.2513], ["Mn", "1a", 0, 0, 0], ["Pt", "1c", 0.5, 0.5, 0.5], ["Pt", "1d", 0, 0, 0.5], ["Pt", "2g", 0, 0.5, 0.8554], ["Ga", "1b", 0.5, 0.5, 0], ["Ga", "2g", 0, 0.5, 0.6334]], "relaxed_in": "r²SCAN", "starting_structure": "a calculated one from the Alexandria database"}, "ground_state": {"method": "r²SCAN", "program": "our DFT code", "energy_above_hull_meV_per_atom": 42, "magnetic_order": "antiferromagnetic"}, "notes_on_the_results": {"notes": ["Within 1.5 eV of the Fermi level the density of states, per eV and atom and averaged over about 0.1 eV, is highest (0.75) at +0.55 eV. It stays above half of that from −1.08 to +1.48 eV. Within 1.5 eV of the Fermi level it is lowest (0.33) at −1.45 eV."]}, "run_times": {"this_property": ["Our DFT code, r²SCAN single point with density of states (20 atoms, 7×7×7 k-mesh, 12×12×12 k-mesh for the density of states, spin-polarised): 4.5 min on 16 vCPUs (AMD EPYC)."]}}